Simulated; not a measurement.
{"formula": "Zr2Ni3As3", "space_group": "Pnma", "property": "orbital make-up of the electronic states", "method": {"name": "r²SCAN, with Löwdin's projections of the states", "program": "our DFT code", "known_error": "In our tests on 61 crystals, our DFT code and VASP agreed within 0.05 eV on a centre and 1 point on a share nine times in ten, but another choice of orbitals often changes a share by 10 to 60% of itself, and typically moves a centre by 0.1 eV, or by 0.3 for an early metal's d and 0.7 for a metal's p."}, "notes": ["Our DFT code projects the states on free atoms' orbitals, made orthogonal by Löwdin's method, and our own script averages over energy, so counts and shares are approximate.", "A shell's centre is the mean energy of the middle 80% of its filled states, over all its element's atoms, and its marks are the means around their 10% and 90% points. Its count includes its share of the bonds, so a formally empty shell has one too.", "Energies are from the Fermi level, and states are counted down to −12 eV, or −17 for Zr 4d, As 4s and As 4p. A shell may have gaps between its marks, so its centre is a mean and needn't be a level. Weight in a distant band can pull a mark far out, and the centre too.", "Densities of states are of both spins, and are converged to about 5%, except beside narrow peaks and in dips. Those at the Fermi level are averaged over about 0.1 eV, so beside a steep edge they take in its tail.", "The rest of the states lies in shells that aren't named, such as most elements' outer s, or in no orbital, as between the atoms. Most metals' empty p shells aren't projected on, so their neighbours' counts and shares take in part of that weight."], "values": {"filled_shells": {"Zr 4d": {"electrons_per_atom": 3.2, "centre_eV": -3.01, "lower_mark_eV": -8.1, "upper_mark_eV": -0.5}, "Ni 3d": {"electrons_per_atom": 8.9, "centre_eV": -2.24, "lower_mark_eV": -4.2, "upper_mark_eV": -0.9}, "As 4s": {"electrons_per_atom": 1.5, "centre_eV": -12.37, "lower_mark_eV": -13.3, "upper_mark_eV": -9.5}, "As 4p": {"electrons_per_atom": 3.8, "centre_eV": -4.61, "lower_mark_eV": -6.7, "upper_mark_eV": -1.7}}, "states_at_the_fermi_level_per_eV_per_atom": 0.51, "mean_states_per_eV_per_atom_in_ranges_from_the_fermi_level": {"−1.5 to 0 eV": 0.8, "−0.3 to 0 eV": 0.6, "0 to 0.3 eV": 0.36, "0 to 1.5 eV": 0.45}, "shares_at_the_fermi_level_percent": {"Ni 3d": 47, "Zr 4d": 31, "As 4p": 17, "As 4s": 1, "the rest": 4}, "states_at_the_fermi_level_per_eV_per_atom_of_its_element": {"Zr 4d": 0.64, "Ni 3d": 0.64, "As 4s": 0.017, "As 4p": 0.23}}, "structure": {"cell": {"a": 12.681, "b": 3.744, "c": 10.351}, "sites": [["Zr", "4c", 0.0047, 0.25, 0.1667], ["Zr", "4c", 0.2905, 0.25, 0.0721], ["Ni", "4c", 0.0152, 0.25, 0.5975], ["Ni", "4c", 0.2822, 0.25, 0.362], ["Ni", "4c", 0.3351, 0.25, 0.7767], ["As", "4c", 0.1016, 0.25, 0.3997], ["As", "4c", 0.145, 0.25, 0.7611], ["As", "4c", 0.3731, 0.25, 0.554]], "relaxed_in": "r²SCAN", "starting_structure": "a calculated one from the Materials Cloud three-dimensional crystals database, as copied in the data set Massive Atomic Diversity"}, "ground_state": {"method": "r²SCAN", "program": "our DFT code", "energy_above_hull_meV_per_atom": 0, "magnetic_order": "none"}, "notes_on_the_results": {"notes": ["Within 1.5 eV of the Fermi level the density of states, per eV and atom and averaged over about 0.1 eV, is highest (1.71) at the lower end of that range. Within 1.5 eV of the Fermi level it is lowest (0.21) at +0.35 eV."]}, "run_times": {"this_property": ["Our DFT code, r²SCAN single point with density of states (32 atoms, 120 k-points, 756-point k-mesh for the density of states): 3.6 min on 16 vCPUs (AMD EPYC)."]}}